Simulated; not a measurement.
{"formula": "SrWO4", "space_group": "P4/nbm", "property": "point defect", "of": {"defect": "interstitial H"}, "method": {"name": "r²SCAN supercell at one k-point, searched from several starting structures in PBEsol, corrected for its size, and set against HSE06's band edges", "program": "VASP 6.6.1, with our DFT code for the band edges and the permittivity, and pydefect 0.10.1 for the correction", "known_error": "Hydrogen's levels were 0.07 eV from measured ones on average in eight semiconductors, though in wide gaps it came out deep where a shallow state is also seen; formation energies were 0.5 eV off for Schottky and Frenkel pairs, nearly all in halides, and a like calculation of neutral oxygen vacancies was 0.8 eV off."}, "notes": ["Charges from +1 to −1 were calculated, in a supercell of 48 atoms whose images lie 9.7 Å apart. There, at one mean-value k-point, away from Γ, VASP relaxed ten defect structures with PBEsol, and then, with r²SCAN, the best at each charge that the defect held. A relaxation stops, often at its first step in the second functional, once it is predicted to gain under 4 meV more in the first or 8 meV in the second, and that gain is counted. One that runs out of steps may have up to 50 meV left. The size correction (after Kumagai and Oba) uses a static permittivity of 8.8 to 9.4 by axis.", "Only its likeliest places were calculated, so a lower one may have been missed. Only the nearest neighbours are listed, so longer bonds may be left out. In such a compound of W, HSE06's gap may be too wide as well as too narrow, and the levels' depths err with it. The edges' error also passes into the formation energies of charged states, and of those with a shallow or localised carrier.", "The remaining notes are on the crystal's structure and ground state.", "In a wide-gap oxide of Ti, V, Nb, Ta, Mo or W, the gap in r²SCAN is typically 0 to 15% below the measured edge of absorption, by our tests."], "caution": "Some of these results are doubtful; see the notes after them.", "values": {"host_band_gap_eV": 5.34, "stable_charges": [1, -1], "transition_levels": [{"charges": "+1/-1", "above_valence_band_eV": 4.05, "below_conduction_band_eV": 1.29}], "formation_energy_with_fermi_level_at_valence_band_top_eV": {"+1": -1.96, "0": 2.25, "-1": 6.14}, "formation_energy_with_fermi_level_in_mid_gap_eV": 0.71, "growth_for_these_energies": {"favours_the_defect": "most", "chemical_potentials_from_elements_at_0_K_eV": {"H": -0.71}, "in_equilibrium_with": ["H₂ gas at 1000 K and 1 bar"]}, "capture_of_a_carrier": {"charge_before": -1, "captures": "hole", "zero_phonon_line_eV": 3.89, "relaxation_energy_eV": 2.38, "mean_phonon_energy_meV": null, "huang_rhys_factor": null, "classical_barrier_to_nonradiative_capture_eV": null, "emission_peak_if_radiative_eV": 1.51, "emission_width_at_300_K_eV": 0.88}}, "structure": {"origin_choice": 2, "cell": {"a": 5.864, "c": 5.079}, "sites": [["Sr", "2a", 0.25, 0.25, 0], ["W", "2d", 0.75, 0.25, 0.5], ["O", "8m", 0.0825, 0.9175, 0.2777]], "relaxed_in": "r²SCAN", "starting_structure": "a guess, made by putting other elements into another crystal's structure, and relaxing or resizing it with learned potentials"}, "ground_state": {"method": "r²SCAN", "program": "our DFT code", "energy_above_hull_meV_per_atom": 46, "magnetic_order": "none"}, "notes_on_the_results": {"notes": ["Aligned by the mean electrostatic potential, HSE06's valence-band top lies 0.72 eV below r²SCAN's, and its conduction-band bottom 0.39 eV above r²SCAN's, whose gap is 4.22 eV with the supercell's settings. These values leave out spin–orbit coupling, which narrows the ground state's gap by 0.03 eV. Unless it is said below, a deep level stays put while those edges move, so its depth changes by that edge's shift.", "The level (+1/−1) takes more than one electron at once (negative U), and there the charge 0 lies 0.16 eV higher.", "At a charge of +1, it has 1 O at 1.00 Å. At a charge of −1, it has 1 W at 1.79 Å and 2 O at 2.17 Å.", "At a charge of −1 the defect can capture a hole from the valence-band top, which frees 3.89 eV. The atoms then rearrange, by 7.3 amu^½ Å in mass-weighted distance, and give 2.38 eV to phonons, so the emission peaks at 1.51 eV. Of that relaxation, 0.40 eV is the correction for the cell's size, mostly for the ions' polarisation beyond it. The motion and its forces are only those within the cell. An atom moves by 1.5 Å or more, so that distance is too long if a like site lies nearer. By the forces that set off that motion, the phonons' mean energy is 33 meV, and so the Huang–Rhys factor is 71. That makes the band 0.66 eV wide at half its height in the cold, and 0.88 eV at 300 K. The two states' parabolas cross 0.24 eV up, which is the classical barrier to capture without light. Any error in HSE06's gap passes into these energies. This capture is at the level (0/−1), 3.89 eV above the valence-band top and 1.45 eV below the conduction-band bottom. That isn't among the levels above, since the state at a charge of 0 misses being stable by 0.16 eV where it comes nearest. In that state, with one unpaired electron and 75% of the atoms' spin on one W, it has 1 O at 0.98 Å. One pair of parabolas doesn't describe so long a move, so the phonons' energy, the Huang–Rhys factor and the barrier can't be trusted. The hole is taken from its band's edge, though by this method it first traps itself in this crystal, by 0.80 eV, which would lower the zero-phonon line by as much. In our tests in GaN, this method's emission peaks were 0.15 to 0.9 eV too low.", "H₂ is taken as no richer than at 1000 K and 1 bar, and all else is at 0 K. Steam and hydrogen's other gaseous compounds are counted only as solids at 0 K, so in a crystal that hydrogen reduces easily the true formation energy is higher. With the Fermi level less than 1.96 eV above the valence-band top its energy is below zero, so it would form until it had pushed the Fermi level back.", "The remaining notes are on the crystal's structure and ground state.", "The crystal's relaxation began in space group P2/c with 12 atoms in the primitive cell, and ended within 0.03 Å of the higher symmetry of space group P4/nbm.", "The crystal lies 46 meV per atom above another structure of this formula, one from the Materials Project in space group I4_1/a."]}, "run_times": {"this_property": ["Our DFT code, r²SCAN single point (12 atoms, 48 k-points): 6 s on 4 vCPUs (AMD EPYC).", "Our DFT code, HSE06 single point with band energies (12 atoms, 36 k-points, bands at 1 k-point): 20 s on 16 vCPUs (AMD EPYC).", "Our DFT code, r²SCAN single point with band energies (12 atoms, 108 k-points, bands at 4 k-points): 7 s on 4 vCPUs (AMD EPYC).", "Our DFT code, r²SCAN DFPT Γ-point phonons, permittivity and Born charges with their ground state (12 atoms, 48 k-points, further k-points of its own for the field's response): 15 s on 16 vCPUs (AMD EPYC).", "pydefect, finite-size charge corrections, 11 runs: 2 to 3 s each on 4 vCPUs (AMD EPYC), summing to 26 s.", "Its runs, timed or not, include those on the perfect crystal, and any on an element, but not those behind its hull of competing phases."]}}